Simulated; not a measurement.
{"formula": "Rb2NpNbO6", "space_group": "Fm-3m", "property": "refractive index and optical absorption", "method": {"name": "r²SCAN by independent particles, moved to HSE06's gap, without excitons, local fields, phonons or spin–orbit coupling", "program": "dft", "known_error": "We have no test on magnets, and in our tests on 54 other crystals with direct gaps over 1.2 eV, it missed the refractive index measured below the gap by 3% on average."}, "notes": ["Spin–orbit coupling, which is left out, splits a partly filled f shell, and may change the gap and this spectrum markedly.", "The onsets share the error of HSE06's gap. We have no test on such magnets, and in our tests on four magnetic dioxides of actinides HSE06 missed the measured gap by 0.3 eV on average.", "The remaining notes are on the crystal's structure and ground state.", "A partly filled 5f shell has several states in r²SCAN, and a calculation can end in one that is up to 0.1 eV per atom above the lowest, with another gap and another ranking of the magnetic orders.", "The ground state's moments on neptunium are the spins alone, without the orbital moments that spin–orbit coupling brings. The real moments on neptunium, and their order, may be quite different, or they may vanish.", "r²SCAN puts the filled 5f levels of neptunium too high and the empty ones too low, so the real gap may be much wider than r²SCAN's, as it was by 1.5 to 2 eV in our tests of three dioxides.", "With spin–orbit coupling a gap in r²SCAN is usually too narrow, so it needn't be nearer the real one than the gap without.", "r²SCAN can choose the wrong magnetic order, or give one to a crystal that really has none."], "caution": "Some of these results are doubtful; see the notes after them.", "structure": {"cell": {"a": 8.35}, "sites": [["Rb", "8c", 0.25, 0.25, 0.25], ["Np", "4a", 0, 0, 0], ["Nb", "4b", 0.5, 0.5, 0.5], ["O", "24e", 0.2592, 0, 0]], "relaxed_in": "r²SCAN", "starting_structure": "a calculated one from the Alexandria database"}, "values": {"refractive_index_at_long_wavelengths": 2.18, "electronic_permittivity": 4.76, "refractive_index_at_589_nm": 2.27, "abbe_number": null, "onset_of_direct_absorption_at_1_per_μm_eV": 3.0, "onset_above_band_gap_eV": 0.47, "onset_of_direct_absorption_at_10_per_μm_eV": 3.19, "direct_absorption_at_589_nm_per_μm": 0, "efficiency_of_an_ideal_solar_cell_0.5_μm_thick_by_direct_absorption_percent": 4.5}, "ground_state": {"method": "r²SCAN", "program": "dft", "energy_above_hull_meV_per_atom": 54, "magnetic_order": "antiferromagnetic"}, "notes_on_the_results": {"notes": ["Every transition is moved up by 1.77 eV, which makes the least direct gap 2.53 eV, as in HSE06. That is also its band gap.", "The transition across r²SCAN's least direct gap is forbidden or nearly so: its Kane energy 2|p|²/m is under 0.01 eV. The first transition at that point whose mean Kane energy is 1 eV or more lies 2.11 eV higher.", "Direct absorption that is under 1 per μm, but can still matter in a thick piece, begins at the least direct gap of 2.53 eV.", "Some polarisation reaches 1 per μm at 3.00 eV, and at 3.15 eV all of them do, a spread of 0.15 eV.", "Up to 10 eV, the mean ε₂, smoothed by 0.1 eV, has peaks of 1.3 at 3.2 eV, 3.9 at 5.0 eV, 6.9 at 6.7 eV and 1.6 at 8.8 eV.", "The mean index rises by 0.0878 from 656 to 486 nm, for an Abbe number of 14.5, which doesn't count, since the crystal absorbs at or near those wavelengths.", "Sunlight (AM1.5G) offers 5.8 mA/cm² above the band gap of 2.53 eV, of which a film 500 nm thick on a mirror, with no reflection at its front, absorbs 2.2. With only the radiative loss of a perfect absorber with that gap, a film's efficiency would be 4.5%. That is as uncertain as the absorption near the edge.", "The shift exceeds the gap that it corrects, so the strength of the absorption near the edge is uncertain. Where that absorption is strong, the index is uncertain too, even at long wavelengths. In a magnet one shift for all transitions is crude, and those within an ion's own shell, which colour many such crystals, are missing. Its magnetic order, with its orbitals, has less symmetry than the given structure, and so adds to any difference between polarisations. Domains, or warmth, would average that part out. With Np, spin–orbit coupling could lower the edge by anything from almost nothing to about 1.2 eV, and no value from this spectrum is corrected for that. If p, d or f levels of Np form a band edge, spin–orbit coupling mixes them, which can brighten a weak or forbidden transition, though not one that parity forbids, and can shrink the spread between polarisations. r²SCAN misplaces the f levels of Np, so the transitions from or to them are unreliable.", "The order of its spins splits polarisations that the given structure makes alike, so the spread of the onsets is unsure, and the birefringence may owe something to that order.", "The remaining notes are on the crystal's structure and ground state.", "In its magnetic order, a distortion strains the crystal by up to 0.4%, which is averaged out in the structure that is given."]}, "run_times": {"this_property": ["HSE06 single point with band energies, 2 runs (20 atoms, 36 k-points, bands at 2 k-points, spin-polarised): 13 to 18 min each on 16 vCPUs (Intel Xeon).", "PBEsol+U single point, 2 runs (20 atoms, 16 k-points, spin-polarised): 20 to 26 s each on 4 vCPUs (Intel Xeon).", "PBEsol+U search for the lowest filling of the orbitals (20 atoms, 16 k-points, spin-polarised, light settings): 5.0 min on 4 vCPUs (Intel Xeon).", "r²SCAN single point with independent-particle optics, 2 runs (20 atoms, 196 k-points, spin-polarised): 38 s (1 k-point for the optics, 61 empty bands) and 15 min (96 empty bands, k·p interpolation between the k-points) on 16 vCPUs (Intel Xeon).", "Together these used 13 vCPU-hours."]}}